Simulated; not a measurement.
{"formula": "ZnSc2S4", "space_group": "Fd-3m", "property": "relaxed structure and ground state", "method": {"name": "B3LYP", "program": "dft", "in_general": "The crystal is relaxed with density functional theory in a plane-wave PAW code, using B3LYP, a hybrid functional that was fitted to molecules, with a fifth of exact exchange, with spin. DFT starts from a learned potential's guess (PET-MAD or PET-OMat) where that lies near the starting structure, and from the starting structure too where the guess goes far. A few collinear magnetic orders are tried wherever a moment survives, and the relaxation keeps the starting symmetry unless such an order lowers it. All this is at 0 K, for perfectly ordered crystals, without zero-point energy, spin–orbit coupling, a Hubbard U or long-range dispersion forces. Here r²SCAN relaxes each crystal first and searches its magnetic orders. B3LYP then relaxes it again on a coarser k-mesh, and its energy is corrected to the usual mesh by the change that r²SCAN shows between the two. In HSE06, where we tested it, that leaves an error of about 2 meV per atom in an insulator, and up to 20 in a metal. Where both functionals give a crystal no moments and a gap of over 0.15 eV, and r²SCAN shows that the coarser mesh displaces its structure, that is corrected in the same way."}, "values": {"volume_Å3_per_atom": 21.45, "density_g_per_cm3": 3.14, "formation_energy_eV_per_atom": -1.886, "band_gap_eV": 2.01, "least_direct_gap_eV": 2.01, "magnetic_order": "none"}, "structure": {"origin_choice": 2, "cell": {"a": 10.631}, "sites": [["Zn", "8a", 0.125, 0.125, 0.125], ["Sc", "16d", 0.5, 0.5, 0.5], ["S", "32e", 0.2557, 0.2557, 0.2557]], "relaxed_in": "B3LYP", "starting_structure": "a calculated one from the Materials Project", "before_relaxation": {"space_group": "Fd-3m", "origin_choice": 2, "cell": {"a": 10.5}, "sites": [["Zn", "8a", 0.125, 0.125, 0.125], ["Sc", "16d", 0.5, 0.5, 0.5], ["S", "32e", 0.2544, 0.2544, 0.2544]]}}, "notes_on_the_results": {"notes": ["Relaxed ZnSc₂S₄: space group Fd-3m, 14 atoms in the primitive cell, 21.45 Å³ per atom, 3.14 g/cm³", "Neighbours: Zn has 4 S at 2.41 Å [ZnS₄ tetrahedron]. Sc has 6 S at 2.60 Å [ScS₆ octahedron]. S has 1 Zn at 2.41 Å and 3 Sc at 2.60 Å. The shortest Sc–Sc distance is 3.76 Å.", "Formation energy: −1.886 eV per atom, from hcp Zn (space group P6_3/mmc), hcp Sc (space group P6_3/mmc, ferromagnetic in the lowest state that our search found in B3LYP, unlike the real metal) and orthorhombic S₈ (space group Fddd).", "Magnetism: no moments.", "r²SCAN had relaxed the crystal to 20.62 Å³ per atom.", "Band gap (B3LYP): 2.01 eV, direct, at Γ. On this structure r²SCAN's gap is 1.02 eV, and direct."]}, "run_times": {"this_calculation": ["r²SCAN single point, 5 runs (14 atoms): from 4 s (3×3×3 k-mesh) to 8 s (3×3×3 k-mesh, spin-polarised) on 4 vCPUs (AMD EPYC), summing to 32 s.", "r²SCAN relaxation (14 atoms, 4×4×4 k-mesh, 3 steps): 9 s on 4 vCPUs (AMD EPYC).", "B3LYP relaxation (14 atoms, 3×3×3 k-mesh, 5 steps): 32 s on 16 vCPUs (AMD EPYC).", "r²SCAN single point with band energies, 2 runs (14 atoms, 3×3×3 k-mesh): 5 s (bands at 2 k-points) and 6 s (bands at 20 k-points) on 4 vCPUs (AMD EPYC).", "B3LYP single point (14 atoms, 4×4×4 k-mesh): 20 s on 16 vCPUs (Intel Xeon).", "Together these used 17 vCPU-minutes."]}}